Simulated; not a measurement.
{"formula": "InGa7As8", "space_group": "F-43m", "property": "point defect", "of": {"defect": "As on Ga's site", "site": ["Ga", "24g", 0.0001, 0.25, 0.25]}, "method": {"name": "HSE06 supercell at one k-point, with the atoms held where r²SCAN left them after a search in PBEsol, and corrected for its size", "program": "VASP 6.6.1, with our DFT code for the band gap and the permittivities, and pydefect 0.10.1 for the correction", "known_error": "This sort of defect wasn't checked systematically, but donors' levels deeper than 0.1 eV were 0.3 eV from measured ones on average, and anion vacancies' 0.5 eV."}, "notes": ["Only the nearest neighbours are listed, so longer bonds may be left out."], "caution": "Some of these results are doubtful; see the notes after them.", "structure": {"cell": {"a": 11.448}, "sites": [["In", "4a", 0, 0, 0], ["Ga", "4b", 0.5, 0.5, 0.5], ["Ga", "24g", 0.0001, 0.25, 0.25], ["As", "16e", 0.1298, 0.1298, 0.1298], ["As", "16e", 0.625, 0.625, 0.625]], "relaxed_in": "r²SCAN", "starting_structure": "an ordered model of a disordered alloy, made by putting other elements into a structure from the Materials Project or the Crystallography Open Database and relaxing it with the learned potential PET-OMat"}, "values": {"host_band_gap_eV": 1.05, "stable_charges": [2, 1, 0], "further_charges_may_be_stable": true, "transition_levels": [{"charges": "+2/+1", "above_valence_band_eV": 0.4, "below_conduction_band_eV": 0.65}, {"charges": "+1/0", "above_valence_band_eV": 0.74, "below_conduction_band_eV": 0.31}]}, "ground_state": {"method": "r²SCAN", "program": "our DFT code", "energy_above_hull_meV_per_atom": 14, "magnetic_order": "none"}, "notes_on_the_results": {"notes": ["Charges from +2 to 0 were calculated, in a supercell of 64 atoms whose images lie 11.4 Å apart. There, at one mean-value k-point, away from Γ, VASP relaxed ten defect structures with PBEsol, and then, with r²SCAN, the best at each charge that the defect held. A relaxation stops, often at its first step in the second functional, once it is predicted to gain under 4 meV more in the first or 8 meV in the second, and that gain is counted. One that runs out of steps may have up to 50 meV left. The size correction (after Kumagai and Oba) uses a static permittivity of 14.1. Of two sites it is on the one that is lowest at a charge of +2, by 0.07 eV in PBEsol. Its other charges were started only there, and on another site its levels may differ.", "VASP then ran HSE06 on three of the defect's structures and on the perfect cell, with the atoms held. Those are the states that were stable in r²SCAN or might become so, and the hybrid hasn't tested any other charge. The valence-band top is the perfect cell's highest level, moved by r²SCAN's step from its k-point to the true top, and the gap of 1.1 eV is HSE06's by our DFT code.", "As the Fermi level rises through the gap, the defect's charge goes from +2 to +1, then 0. (+2/+1) lies 0.40 eV above the valence-band top and 0.65 eV below the conduction-band bottom. (+1/0) lies 0.74 eV above the valence-band top and 0.31 eV below the conduction-band bottom. No negative state was found to be stable in the gap.", "Counting from the valence-band top, the study from r²SCAN's energies, in the same gap, has (+2/+1) at 0.24 eV; (+1/0) at 0.61 eV. Not all of that study's levels are settled.", "At a charge of +2, it has 4 As at 2.47 to 2.52 Å, where Ga had 4 As at 2.45 to 2.48 Å. At a charge of +1, with one unpaired electron and 62% of the atoms' spin on four As, it has 4 As at 2.51 to 2.62 Å, where Ga had 4 As at 2.45 to 2.48 Å. At a charge of 0, it has 4 As at 2.55 to 2.67 Å, where Ga had 4 As at 2.45 to 2.48 Å.", "No run was made at a negative charge, since the search stops where PBEsol shows no level of the defect's own for more electrons, so such a state isn't ruled out.", "The remaining notes are on the crystal's structure and ground state.", "At its size, the gap in r²SCAN is typically 20 to 40% too narrow, by our tests, and can be under half the real one."]}, "run_times": {"this_property": ["Our DFT code, r²SCAN single point (16 atoms, 3×3×3 k-mesh): 6 s on 4 vCPUs (AMD EPYC).", "Our DFT code, HSE06 single point (16 atoms, 4×4×4 k-mesh): 68 s on 16 vCPUs (AMD EPYC).", "Our DFT code, r²SCAN single point with band energies (16 atoms, 4×4×4 k-mesh, bands at 4 k-points): 10 s on 4 vCPUs (AMD EPYC).", "Our DFT code, r²SCAN DFPT Γ-point phonons, permittivity and Born charges with their ground state (16 atoms, 5×5×5 k-mesh, 5×5×5 k-mesh for the density and further k-points of its own for the field's response): 1.9 min on 16 vCPUs (AMD EPYC).", "pydefect, finite-size charge corrections, 9 runs: 2 to 3 s each on 4 vCPUs, summing to 23 s.", "Its runs, timed or not, include those on the perfect crystal, and the semilocal search for the defect's structures."]}}